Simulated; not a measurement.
{"formula": "C12H12CdCl2N2O2", "space_group": "P-1", "property": "point defect", "of": {"defect": "Cd vacancy"}, "method": {"name": "r²SCAN+rVV10 supercell at one k-point, searched from several starting structures in PBEsol, corrected for its size, and set against HSE06's band edges", "program": "VASP 6.6.1, with our DFT code for the band edges and the permittivity, and pydefect 0.10.1 for the correction"}, "notes": ["Charges from +2 to −2 were calculated, in a supercell of 124 atoms whose images lie 10.4 Å apart. There, at one mean-value k-point, away from Γ, VASP relaxed 16 defect structures with PBEsol, and then, with r²SCAN+rVV10, the best at each charge that the defect held. A relaxation stops, often at its first step in the second functional, once it is predicted to gain under 4 meV more in the first or 8 meV in the second, and that gain is counted. One that runs out of steps may have up to 50 meV left. The size correction (after Kumagai and Oba) uses a static permittivity of 3.9 to 5.6 by axis.", "Two or more of the vacancy's holes can bond the anions around it in many ways, and the search began from few of those. In our tests on cations' vacancies a wider one lowered some states by over 1 eV, and changed the stable charges of 25 of 38, mostly by adding a positive one low in the gap. So at the charges that hold that many holes the energy may be too high, and a stable charge or a level may be missing or wrong.", "The remaining notes are on the crystal's structure and ground state.", "The gap in r²SCAN+rVV10 is typically 20 to 30% too narrow, by our tests."], "caution": "Some of these results are doubtful; see the notes after them.", "structure": {"cell": {"a": 3.853, "b": 7.893, "c": 9.94, "alpha": 84.09, "beta": 82.65, "gamma": 83.68}, "sites": [["N", "2i", 0.0152, 0.2154, 0.8044], ["H", "2i", 0.0288, 0.6018, 0.0533], ["H", "2i", 0.0793, 0.9075, 0.6972], ["H", "2i", 0.1955, 0.5969, 0.766], ["H", "2i", 0.184, 0.41, 0.3173], ["H", "2i", 0.4068, 0.6062, 0.1332], ["H", "2i", 0.3437, 0.7023, 0.5309], ["Cd", "1a", 0, 0, 0], ["C", "2i", 0.0201, 0.5129, 0.7345], ["C", "2i", 0.1206, 0.6152, 0.1507], ["C", "2i", 0.1922, 0.2409, 0.6866], ["C", "2i", 0.2687, 0.9464, 0.6127], ["C", "2i", 0.3564, 0.1147, 0.5943], ["C", "2i", 0.4128, 0.8327, 0.519], ["O", "2i", 0.2223, 0.4048, 0.6365], ["Cl", "2i", 0.4186, 0.178, 0.1001]], "relaxed_in": "r²SCAN+rVV10", "starting_structure": "a measured one from the Crystallography Open Database"}, "values": {"host_band_gap_eV": 3.65, "stable_charges": [2, 1, 0, -2], "further_charges_may_be_stable": true, "transition_levels": [{"charges": "+2/+1", "above_valence_band_eV": 0.86, "below_conduction_band_eV": 2.78}, {"charges": "+1/0", "above_valence_band_eV": 1.06, "below_conduction_band_eV": 2.59}, {"charges": "0/-2", "above_valence_band_eV": 2.22, "below_conduction_band_eV": 1.42}], "formation_energy_with_fermi_level_at_valence_band_top_eV": {"+2": 2.11, "+1": 2.97, "0": 4.03, "-1": 6.38, "-2": 8.48}, "formation_energy_with_fermi_level_in_mid_gap_eV": 4.03, "growth_for_these_energies": {"chemical_potentials_from_elements_at_0_K_eV": {"Cd": -0.29}, "in_equilibrium_with": ["the phases into which the crystal would decompose, in its place", "elemental C", "solid CH₄ from the Materials Project", "solid H₂O from the Materials Project", "solid Cd(NH₃)₂Cl₂ from the Materials Project", "solid NH₄Cl from the Materials Project", "solid Cd(OH)Cl from the Materials Project"]}, "unpaired_electrons": {"+2": 0, "+1": 1, "0": 0, "-2": 0}, "capture_of_a_carrier": {"charge_before": -2, "captures": "hole", "zero_phonon_line_eV": 2.1, "relaxation_energy_eV": 0.7, "mean_phonon_energy_meV": null, "huang_rhys_factor": null, "classical_barrier_to_nonradiative_capture_eV": null, "emission_peak_if_radiative_eV": 1.4, "emission_width_at_300_K_eV": 0.49}}, "ground_state": {"method": "r²SCAN+rVV10", "program": "our DFT code", "energy_above_hull_meV_per_atom": 215, "magnetic_order": "none"}, "notes_on_the_results": {"notes": ["Aligned by the mean electrostatic potential, HSE06's valence-band top lies 0.42 eV below r²SCAN+rVV10's, and its conduction-band bottom 0.34 eV above r²SCAN+rVV10's, whose gap is 2.88 eV with the supercell's settings. Unless it is said below, a deep level stays put while those edges move, so its depth changes by that edge's shift.", "The level (0/−2) takes more than one electron at once (negative U), and there the charge −1 lies 0.13 eV higher.", "At a charge of 0, one H atom nearby moves 3.2 Å, into the empty site, and then has 1 Cl at 1.36 Å. At a charge of +1, with one unpaired electron and 55% of the atoms' spin on four C and two N, one H atom nearby moves 3.3 Å, into the empty site, and then has 1 Cl at 1.36 Å, while one other H atom moves 3.3 Å, and 4 atoms have between them formed 2 Cl–H bonds of 1.36 Å. At a charge of +2, one H atom nearby moves 3.2 Å, into the empty site, and then has 1 Cl at 1.37 Å, while one other H atom moves 3.2 Å, and 4 atoms have between them formed 2 Cl–H bonds of 1.37 Å. At a charge of −2, its 2 nearest N (at first 2.45 Å away) move about 0.25 Å outwards, and its 4 nearest Cl (at first 2.60 to 2.65 Å away) move about 0.25 Å outwards.", "By these energies the crystal can't form from Cl₂, H₂, N₂ and O₂ at 1000 K and 1 bar (−1.20 eV for Cl, −0.71 eV for H, −1.03 eV for N and −1.10 eV for O), so, of the growths that its competing phases allow, the one that needs the least of those gases is taken, whether or not it is the best. These energies put the crystal 215 meV per atom above its competing phases of other formulas, so it is taken as level with them, which narrows the chemical potentials' range or fixes them.", "At a charge of −2 the defect can capture a hole from the valence-band top, which frees 2.10 eV. The atoms then rearrange, by 6.8 amu^½ Å in mass-weighted distance, and give 0.70 eV to phonons, so the emission peaks at 1.40 eV. Of that relaxation, 0.21 eV is the correction for the cell's size, mostly for the ions' polarisation beyond it. The motion and its forces are only those within the cell. An atom moves by 1.5 Å or more, so that distance is too long if a like site lies nearer. By the forces that set off that motion, the phonons' mean energy is 40 meV, and so the Huang–Rhys factor is 17. That makes the band 0.39 eV wide at half its height in the cold, and 0.49 eV at 300 K. The two states' parabolas cross 0.70 eV up, which is the classical barrier to capture without light. Any error in HSE06's gap passes into these energies. This capture is at the level (−1/−2), 2.10 eV above the valence-band top and 1.55 eV below the conduction-band bottom. That isn't among the levels above, since the state at a charge of −1 misses being stable by 0.13 eV where it comes nearest. In that state, with one unpaired electron and 48% of the atoms' spin on two C and one N, one H atom nearby moves 3.2 Å, into the empty site, and then has 1 Cl at 1.38 Å. One pair of parabolas doesn't describe so long a move, so the phonons' energy, the Huang–Rhys factor and the barrier can't be trusted. The hole is taken from its band's edge, though by this method it first traps itself in this crystal, by perhaps 0.20 eV, which would lower the zero-phonon line by as much. In our tests in GaN, this method's emission peaks were 0.15 to 0.9 eV too low.", "No growth is in equilibrium with so unstable a crystal. Its own atoms' chemical potentials are on average 0.22 eV higher than those that are used, and one element's may be many times that, which would shift the formation energies, but not the levels.", "The size correction reaches 1.8 eV, so the energy at a charge of −2 is less sure. The charge +1 is stable by only 0.10 eV, which is within this method's error, so it may not be stable at all. Only the nearest neighbours are listed, so longer bonds may be left out. HSE06 often makes so wide a gap too narrow, by a few tenths of an eV or, in the widest, by over 2 eV, so levels may lie further from one edge or both than is given, and one just inside the true gap may be missed. The edges' error also passes into the formation energies of charged states, and of those with a shallow or localised carrier."], "on_the_method": {"known_error": "This sort of defect wasn't checked systematically, but donors' levels deeper than 0.1 eV were 0.4 eV from measured ones on average, and anion vacancies' 0.6 eV; formation energies were 0.5 eV off for Schottky and Frenkel pairs, nearly all in halides, and a like calculation of neutral oxygen vacancies was 0.8 eV off."}}, "run_times": {"this_property": ["Our DFT code, r²SCAN single point, 2 runs (31 atoms): 6 s (36 k-points) and 13 s (144 k-points) on 16 vCPUs (AMD EPYC).", "Our DFT code, r²SCAN single point with band energies, 3 runs (31 atoms, 36 k-points): from 7 s (bands at 15 k-points) to 15 s (bands at 129 k-points) on 16 vCPUs (AMD EPYC), summing to 31 s.", "Our DFT code, HSE06 single point with band energies (31 atoms, 36 k-points, bands at 2 k-points): 2.0 min on 16 vCPUs (AMD EPYC).", "Our DFT code, r²SCAN single point with band energies (31 atoms, 64 k-points, bands at 4 k-points): 9 s on 16 vCPUs (AMD EPYC).", "Our DFT code, r²SCAN DFPT Γ-point phonons, permittivity and Born charges with their ground state (31 atoms, 36 k-points, further k-points of its own for the field's response): 54 s on 16 vCPUs (AMD EPYC).", "pydefect, finite-size charge corrections, 20 runs: 2 to 3 s each on 4 vCPUs (AMD EPYC), summing to 52 s.", "Its runs, timed or not, include those on the perfect crystal, and any on an element, but not those behind its hull of competing phases."]}}